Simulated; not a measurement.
{"property": "capture of carriers at a defect's level", "host": "crystalline InGaZnO₄, with Ga and Zn ordered in rows", "formula": "InGaZnO4", "space_group": "P2/m", "defect": "Li on a site of Zn next to a vacancy of Zn", "symbol": "Li_Zn–v_Zn", "level": "(0/-1)", "series": ["Capture at the levels of Li_Zn–v_Zn in crystalline InGaZnO₄, with Ga and Zn ordered in rows", "Capture at the (0/-1) level of Li_Zn in crystalline InGaZnO₄, with Ga and Zn ordered in rows, alone and with a neighbouring defect", "Capture at the (0/-1) level of v_Zn in crystalline InGaZnO₄, with Ga and Zn ordered in rows, alone and with a neighbouring defect"], "method": "Every value is calculated by DFT, and not measured, in our plane-wave PAW DFT code. Each is under its method's name: the screened hybrid HSE06; DD-r²SCAN, which is r²SCAN with a share of 1/ε∞ = 0.247 of unscreened exact exchange; the middle-range hybrid HISS; or plain r²SCAN, whose gap is too narrow. The cell has 168 sites, on r²SCAN's lattice, with one mean-value k-point and smooth cutoffs centred on 510 eV (HSE06 and HISS) and 540 eV (DD-r²SCAN and r²SCAN). Each charge's start came from a search of many sites, shapes and spins in r²SCAN and HSE06, on an earlier build. HSE06 relaxed those starts. To find two states that a downhill path joins, one charge's structure is then given the other charge and relaxed. Each method relaxed both states at those spins, and followed each along the line through the minima, with closed shells kept unpolarised. Lower electronic states were searched for at both minima's structures, and not at the other points. The points take a looser SCF tolerance than the default, which moved a test's energy by under 0.2 meV. Where the carrier leaves its orbital on the defect, the difference of the two curves is extended as a straight line. Levels have Kumagai and Oba's correction (Phys. Rev. B 89, 195205), and count from that method's own band edges. The ions beyond the cell are added, as a second vibration that a point charge displaces, to the relaxation energies, Huang–Rhys factors, light, barriers and cross-sections. Cross-sections follow Alkauskas, Yan and Van de Walle (Phys. Rev. B 90, 075202), on each method's anharmonic curves. All take HSE06's electron–phonon coupling with the bands within 26 meV of the edge, uncorrected for the cell's charge, and a point charge's Sommerfeld factor at HSE06's harmonic mean mass. That analysis is by our own code. There is no spin–orbit coupling, dispersion term, vibrational entropy or narrowing of the gap by vibrations.", "lab_check": {"result": "This kind missed most of the marks that were set before it was compared with measurements. Only its levels passed. The figures are HSE06's, mostly for Si, Ge and GaN, and no gate oxide or silicon nitride was checked.", "levels": "Passed in HSE06 and DD-r²SCAN, and missed in the other two. 55 of 57 were found, and missed by 0.13 eV on average (10% of the gap), and by up to 0.67. DD-r²SCAN's missed by 0.13, HISS's by 0.18 and r²SCAN's by 0.28. Differences within a host missed by 0.14 eV, which is 90% of their mean size, though those over 0.2 eV had the right sign in 93% of pairs. The only three in oxides (Ga₂O₃ and ZnO) were all about 0.4 eV too shallow (34 to 71% of their depth). HSE06's gaps of GaN and AlN are 8% too narrow, and the other hybrids' 5 to 16% too wide. Oxides' gaps may be further off.", "relaxation_energies": "Missed. 20 were too large by 0.17 eV on average (53% of the measured mean), as an offset and not a factor, and the other hybrids' were larger still. In GaN about 0.07 eV of that comes from how the measured ones are defined. Changes within a host were good to 28%, and those over 0.1 eV had the right sign in 96% of pairs. Ten phonon energies were 37% too low, largely as they leave out the ions beyond the cell.", "light": "Missed. All 16 energies were too low, by 0.45 eV on average (17%; DD-r²SCAN's missed by 12% and HISS's by 11%) and by up to 1.3 in ZnO, though changes over 0.2 eV within a host all had the right sign. Ten widths in GaN were within 11% on average, but their order was unreliable.", "cross_sections": "Missed badly. 30 of 44 got a value. The 16 that release under three times their relaxation energy were off by a median factor of 10, and by up to 10⁵. The other 14 were off by a median factor of about 6,000, and by up to 10¹⁰ or more, nearly all too low, as were all 7 at attractive centres.", "barriers": "Missed. The cross-sections' own had a value for only 11, which missed by 0.02 eV on average, or as much as their size. Of the 16 classical barriers on the curves, 8 were under 0.1 eV, and the rest were 0.12 to 2.3 eV. So a high barrier or a small cross-section here doesn't show that the real capture is slow."}, "known_error": "A random sample, of 69 levels of 25 defects, was repeated in HSE06 in a cell about twice as large, at one k-point. In gaps over 2 eV the levels moved by 0.3% of the gap on average, the relaxation energies by 1.5% of their mean and the barriers by 5% of theirs. In narrower gaps those were 1.3%, 7% and 27%, the last mostly in a few cases. Cross-sections typically moved under twofold, but at worst by over 10⁵ (in Ge). By the later, fuller set of those repeats, about one in nine distances between the minima, and one in seven Huang–Rhys factors, moved by 10% or more. Searching 26 crossings in all coordinates changed their barriers by about 20% of their mean, and lowered 5 by over 0.1 eV. In a small cell, VASP's HSE06 repeated 172 sums of the two relaxation energies to 0.3% of their mean in the wider gaps, and to 0.5% in the narrower. In one more it ended in another electronic state, and was 55% higher. A barrier that rests on an extended curve is rough. Searching 61 defects again, with three times the random moves, found a lower state at 7 of their 183 stable charges (4%).", "definitions": "Q is the mass-weighted distance along the straight line from the higher charge's minimum (x = 0) to the lower's (x = 1). A charge's relaxation energy is its energy at the other's structure above its own minimum. Its phonon energy is from the cell's curvature along Q about that minimum, and its Huang–Rhys factor counts the phonons in its relaxation. A barrier on the curves is the least classical energy at which the two states meet, with the carrier at its band's edge. Tunnelling or a crossing off the line can make a real activation energy far lower, and a repulsive centre's field adds to it. Marcus's is (released − λ)²/4λ, for the mean relaxation energy λ, where the two are within twofold. A capture is inverted if it releases more than the final charge's relaxation energy. Light's energies are vertical ones, between the level and that band's edge. They're given where they lie in the gap and both charges keep the carrier on the defect, and don't show that it glows. A width is at half height, for a Gaussian. It takes one vibration along the line for all those in the cell, and so is narrower than they would give wherever soft and stiff ones both take part. A cross-section is for direct capture by many phonons alone, into one final structure, and is the coefficient over √(3kT/m), with the density-of-states mass. It leaves out capture through excited or hydrogen-like states, other vibrations, Auger capture and light, so a real one can be far larger. The carrier is taken to be in its band, though many oxides trap holes by themselves. A host's atom between the sites, with an empty site beside it, has sometimes just swung aside by about 1 Å, with its bonds whole. A small v is a vacancy.", "notes_with_values_in_HSE06_unless_they_name_another_method": ["Some of these results are doubtful; see the notes after them."], "band_gap_eV": {"HSE06": 3.02, "DD-r²SCAN": 4.08, "HISS": 4.04, "r²SCAN": 1.79}, "level_above_valence_band_eV": {"HSE06": 1.93, "DD-r²SCAN": 2.51, "HISS": 2.49, "r²SCAN": 0.87}, "distance_between_the_minima_u½Å": {"HSE06": 3.95, "DD-r²SCAN": 4.01, "HISS": 3.54, "r²SCAN": 5.05}, "longest_move_of_an_atom_Å": {"HSE06": 0.46, "DD-r²SCAN": 0.48, "HISS": 0.4, "r²SCAN": 0.57}, "part_of_each_relaxation_energy_from_ions_beyond_the_cell_eV": 0.26, "states": [{"charge": 0, "net_spin_μB": 1, "structure_in_HSE06": "One O lies between the sites, with 1 O at 1.30 Å and 1 In at 2.32 Å. One Li lies on a 5-fold site of Zn, with 5 O at 1.94 to 2.32 Å. A 5-fold site of Zn is empty, 1.35 Å from the O and 3.42 Å from the Li. A 4-fold site of O is empty, 1.37 Å from the O and 3.95 Å from the Li. The two empty sites are 1.98 Å apart. Those two atoms are 2.81 Å apart.", "relaxation_is_a_rough_one_from_an_extended_curve_in": "r²SCAN", "relaxation_energy_eV": {"HSE06": 1.5, "DD-r²SCAN": 1.64, "HISS": 1.7, "r²SCAN": 0.98}, "phonon_energy_meV": {"HSE06": 27, "DD-r²SCAN": 27, "HISS": 30, "r²SCAN": 20}, "Huang_Rhys_factor": {"HSE06": 50.0, "DD-r²SCAN": 55.0, "HISS": 51.0, "r²SCAN": 39.0}}, {"charge": -1, "net_spin_μB": 0, "structure_in_HSE06": "One O lies between the sites, with 1 O at 1.47 Å and 1 In at 2.09 Å. One Li lies on a 5-fold site of Zn, with 5 O at 1.93 to 2.38 Å. A 5-fold site of Zn is empty, 1.52 Å from the O and 3.23 Å from the Li. A 4-fold site of O is empty, 1.01 Å from the O and 3.75 Å from the Li. The two empty sites are 1.98 Å apart. Those two atoms are 3.01 Å apart.", "relaxation_energy_eV": {"HSE06": 1.63, "DD-r²SCAN": 1.71, "HISS": 1.76, "r²SCAN": 1.47}, "phonon_energy_meV": {"HSE06": 28, "DD-r²SCAN": 28, "HISS": 33, "r²SCAN": 21}, "Huang_Rhys_factor": {"HSE06": 53.0, "DD-r²SCAN": 56.0, "HISS": 50.0, "r²SCAN": 60.0}}], "electron_capture": {"reaction": "Li_Zn–v_Zn(0) + e⁻ → Li_Zn–v_Zn(-1)", "centre": "neutral", "energy_released_eV": {"HSE06": 1.09, "DD-r²SCAN": 1.57, "HISS": 1.55, "r²SCAN": 0.92}, "barrier_on_the_curves_eV": {"HSE06": 0.05, "DD-r²SCAN": 0.0, "HISS": 0.01, "r²SCAN": 0.06}, "Marcus's_barrier_eV": {"HSE06": 0.04, "DD-r²SCAN": 0.0, "HISS": 0.0, "r²SCAN": 0.02}, "absorbed_light_that_frees_the_carrier_eV": {"HSE06": 2.59, "DD-r²SCAN": 3.22, "HISS": 3.25}, "direct_multiphonon_cross_section_at_300_K_cm²": {"HSE06": 6.4e-16, "DD-r²SCAN": 3.8e-15, "HISS": 2.5e-15, "r²SCAN": 7.1e-16}, "its_range_among_the_hybrids_in_decades": 0.8, "in_HSE06": {"coupling_eV_per_u½Å": 0.016, "coupling_taken_at": "Li_Zn–v_Zn(-1)", "Sommerfeld_factor_at_300_K": 1.0, "coefficient_at_300_K_cm³_per_s": 1.5e-08, "cross_section_cm²": {"150 K": 4.9e-16, "450 K": 6.9e-16}, "its_activation_energy_near_300_K_eV": 0.01}}, "hole_capture": {"reaction": "Li_Zn–v_Zn(-1) + h⁺ → Li_Zn–v_Zn(0)", "centre": "attractive", "energy_released_eV": {"HSE06": 1.93, "DD-r²SCAN": 2.51, "HISS": 2.49, "r²SCAN": 0.87}, "barrier_rests_on_an_extended_curve_in": "HSE06, DD-r²SCAN, HISS and r²SCAN", "barrier_on_the_curves_eV": {"HSE06": 0.05, "r²SCAN": 0.0}, "Marcus's_barrier_eV": {"HSE06": 0.02, "DD-r²SCAN": 0.1, "HISS": 0.08, "r²SCAN": 0.03}, "emitted_light_eV": {"HSE06": 0.43, "DD-r²SCAN": 0.87, "HISS": 0.79}, "its_width_at_0_K_eV": {"DD-r²SCAN": 0.51, "HISS": 0.56}, "doubts_on_the_cross_section": "A value over 2.1e-14 cm² passes what s-wave scattering allows at 300 K, so it only shows that the capture is very fast.", "direct_multiphonon_cross_section_at_300_K_cm²": {"HSE06": 1.9e-14, "DD-r²SCAN": 1e-15, "HISS": 2.3e-15, "r²SCAN": 1.2e-13}, "its_range_among_the_hybrids_in_decades": 1.3, "in_HSE06": {"coupling_eV_per_u½Å": 0.008, "coupling_taken_at": "Li_Zn–v_Zn(0)", "Sommerfeld_factor_at_300_K": 18.0, "coefficient_at_300_K_cm³_per_s": 1.5e-07, "cross_section_cm²": {"150 K": 2.5e-14, "450 K": 1.6e-14}, "its_activation_energy_near_300_K_eV": -0.01}}, "agreement_between_methods": {"the_level_lies": {"in the gap's upper half": "HSE06, DD-r²SCAN and HISS", "in the gap's lower half": "r²SCAN"}, "the_lower_barrier_on_the_curves_is": {"neither, within 0.05 eV or both too high": "HSE06", "the electron's": "DD-r²SCAN and HISS", "the hole's": "r²SCAN"}, "the_electron's_capture_is": {"not inverted": "HSE06, DD-r²SCAN, HISS and r²SCAN"}, "the_hole's_capture_is": {"inverted": "HSE06, DD-r²SCAN and HISS", "not inverted": "r²SCAN"}, "range_of_λ_among_the_hybrids_as_percent_of_its_mean": 10}, "atoms_in_HSE06": {"orbital_that_takes_the_carrier": "By Löwdin's projections at x = 0.5 and one k-point, which can make like atoms differ, it has 49% on O1 (mostly p) and 37% on O2 (mostly p), and 0% on the half of the atoms that is furthest from the defect.", "bonds_and_near_distances_that_change_most_Å_from_0_to_-1": ["In1–O1 2.317 → 2.090", "O1–O2 1.299 → 1.468", "O9–O2 2.925 → 3.073", "O2–Li1 2.267 → 2.124", "O4–Li1 1.965 → 2.091", "Ga1–O2 2.004 → 1.907", "Ga2–O11 2.306 → 2.212", "O6–O7 3.633 → 3.698", "O6–O2 3.170 → 3.203"], "columns": "atom | place at x = 0, in Å from the defect's middle | move to x = 1, in Å | moments at x = 0 and 1, in μB | Bader charges likewise", "nearest_atoms": ["Li1 | 1.03 -2.13 0.73 | -0.05 0.20 -0.07 | 0.01 0.00 | 0.90 0.90", "O1 | 0.17 0.36 -0.24 | -0.04 0.30 -0.34 | 0.54 0.00 | -0.32 -0.70", "O2 | 0.95 0.14 0.77 | -0.07 0.05 -0.19 | 0.38 0.00 | -0.46 -0.74", "O3 | -0.69 -2.98 0.99 | 0.00 0.01 0.01 | 0.00 0.00 | -1.38 -1.37", "O4 | 2.77 -2.91 1.18 | -0.01 0.02 0.01 | 0.00 0.00 | -1.37 -1.36", "O5 | 1.09 -2.02 -1.23 | 0.01 -0.06 -0.03 | 0.02 0.00 | -1.32 -1.33", "O6 | -0.51 2.92 1.18 | -0.02 0.07 0.04 | 0.01 0.00 | -1.32 -1.31", "O7 | -2.42 -0.17 1.07 | -0.02 0.00 0.00 | 0.00 0.00 | -1.32 -1.32", "In1 | 1.19 -0.15 -2.25 | -0.01 0.01 0.06 | 0.01 0.00 | 1.96 1.96", "O8 | 1.14 -1.84 3.04 | -0.01 0.02 0.01 | 0.00 0.00 | -1.35 -1.35", "In2 | -2.38 -0.16 -2.34 | 0.07 0.01 0.09 | 0.00 0.00 | 1.94 1.94", "In3 | -0.58 2.95 -2.33 | 0.05 -0.09 0.15 | 0.00 0.00 | 1.93 1.95", "O9 | -0.47 0.93 3.20 | -0.03 0.02 0.02 | 0.00 0.00 | -1.32 -1.32", "O10 | 0.99 1.79 -3.09 | 0.03 0.03 -0.05 | 0.00 0.00 | -1.29 -1.30", "Ga1 | 2.78 0.96 0.78 | -0.14 -0.03 -0.05 | 0.01 0.00 | 1.99 1.98", "O11 | -0.64 2.77 -5.50 | 0.00 0.00 -0.07 | 0.00 0.00 | -1.34 -1.34", "Ga2 | -0.62 2.76 -7.80 | -0.01 0.01 0.03 | 0.00 0.00 | 1.98 1.98"]}, "curves_in_HSE06": {"columns": "x | Q in u½Å | the cell's energy in eV above its own minimum, of Li_Zn–v_Zn(0) | of Li_Zn–v_Zn(-1). Brackets mark a point that the curve leaves out, as one charge's electrons are changing their state there or before it, and a dash one that wasn't obtained.", "points": ["-1.53 | -6.03 | 2.533 | –", "-1.07 | -4.22 | 1.364 | (4.252)", "-0.68 | -2.67 | 0.583 | (3.215)", "-0.32 | -1.27 | 0.136 | 2.242", "0.00 | 0.00 | 0.000 | 1.366", "0.25 | 0.99 | 0.085 | 0.784", "0.50 | 1.97 | 0.339 | 0.353", "0.75 | 2.96 | 0.746 | 0.089", "1.00 | 3.95 | 1.244 | 0.000", "1.31 | 5.19 | (1.765) | 0.141", "1.65 | 6.52 | – | 0.601", "1.99 | 7.86 | – | 1.415", "2.33 | 9.19 | – | 2.655"]}, "host_crystal": {"primitive_cell_Å": ["6.6346 0.0248 0.0275", "-1.6479 2.8543 0.0000", "1.6985 0.9806 8.6074"], "supercell_matrix": [[-2, -3, 1], [0, 3, -1], [-1, -3, -1]], "nearest_image_Å": 13.2, "means_over_directions_in_r²SCAN": {"optical_permittivity": 4.05, "static_permittivity": 11.9, "mean_longitudinal_optical_phonon_meV": 70}, "masses_of_one_band_and_valley_in_HSE06": {"electron": {"density_of_states": 0.25, "harmonic_mean": 0.25}, "hole": {"density_of_states": 2.1, "harmonic_mean": 1.7}}}, "notes_on_the_results": {"notes_with_values_in_HSE06_unless_they_name_another_method": ["Li_Zn–v_Zn(-1) is never the lowest charge (a negative U), by at least 0.29 eV: 0 and -2 are equal at 1.65 eV from the valence band's edge.", "In r²SCAN the search's lowest Li_Zn–v_Zn(-1) had a net spin of 2 μB, but that method's values here are at HSE06's spin."]}, "run_times": ["HSE06 relaxation and search for lower electronic states in our DFT code, 3 runs (167 atoms): 25 to 51 s each on one H100.", "HSE06 in our DFT code: both charges' relaxations, the points of both curves, and the searches for lower electronic states (167 atoms): 219 s on one H100.", "HSE06 relaxation of the perfect supercell, and band edges in the primitive cell, in our DFT code (168 atoms): 20 s on one H200.", "HSE06 electron–phonon couplings with the band edges in our DFT code (167 atoms): 196 s on one H100.", "DD-r²SCAN in our DFT code: both charges' relaxations, the points of both curves, and the searches for lower electronic states (167 atoms): 338 s on one H100.", "DD-r²SCAN relaxation of the perfect supercell, and band edges in the primitive cell, in our DFT code (168 atoms): 27 s on one H200.", "HISS in our DFT code: both charges' relaxations, the points of both curves, and the searches for lower electronic states (167 atoms): 358 s on one H100.", "HISS relaxation of the perfect supercell, and band edges in the primitive cell, in our DFT code (168 atoms): 41 s on one H200.", "r²SCAN in our DFT code: both charges' relaxations, the points of both curves, and the searches for lower electronic states (167 atoms): 1,412 s on 32 vCPUs (AMD EPYC 9755).", "r²SCAN relaxation of the perfect supercell, and band edges in the primitive cell, in our DFT code (168 atoms): 18 s on 32 vCPUs (AMD EPYC)."]}